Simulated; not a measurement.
{"formula": "Cs2NaScF6", "space_group": "Fm-3m", "property": "lattice thermal conductivity", "of": {"temperature_K": 300}, "method": {"name": "the phonons' Boltzmann equation with three-phonon, four-phonon and isotope scattering, and wave-like tunnelling between branches, on forces from r²SCAN", "program": "The DFT code, phono3py 4.13 and FourPhonon 1.3, with our own scripts for the force constants", "known_error": "In our test of r²SCAN near 300 K on 7 crystals with such strongly damped phonons, it was typically a factor of 1.4 from the measured value, and mostly too low."}, "notes": ["The crystal is taken as perfectly ordered, and any mixing of its elements on one kind of site, as in a solid solution, would usually lower the conductivity, and greatly if their masses differ widely.", "The conductivity is a mean over directions, for the perfect lattice as it is at 0 K, whether or not that survives to this temperature.", "The force constants were fitted to the forces in 52 randomly displaced supercells, with Born charges found by perturbation theory with r²SCAN.", "The strongest bonds set the cubic forces' share, which says little of a loosely held atom.", "The carriers' medians are weighted by the heat that each mode carries, and that of the free path needn't be the product of the other two. These medians follow whichever modes still carry the heat, so more scattering can raise them.", "Branches are counted from the lowest at each wavevector.", "The phonons' mesh has 729 wavevectors, and a listed mode's share of the heat is that of all its equivalent wavevectors together. The modes nearest Γ also stand for the longer waves that the mesh misses, so their shares, and those of the lowest frequencies, depend on the mesh. The four-phonon rates are sampled at random, so the lifetime and share of a mode that is scattered mostly that way can be far off.", "Tunnelling between branches is in the conductivity, and is left out of the shares of the heat and of the medians.", "The grains' walls are taken to scatter every phonon.", "Wavevectors q are in the reciprocal axes of the conventional cell.", "The remaining notes are on the crystal's structure and ground state.", "The gap of a halide in r²SCAN is typically 25 to 35% too narrow, by our tests."], "caution": "Some of these results are doubtful; see the notes after them.", "values": {"conductivity_W_per_m_K": 1.7, "isotopically_pure_conductivity_W_per_m_K": 1.7, "conductivity_in_100_nm_grains_W_per_m_K": 1.3, "frequency_below_which_heat_is_carried_in_100_nm_grains_cm-1": {"50%": 44, "90%": 241}, "percent_of_heat_by_the_lowest_three_branches_in_100_nm_grains": 76, "lattice_thermal_diffusivity_mm2_per_s": 0.78, "isochoric_heat_capacity_MJ_per_m3_K": 2.17, "heat_carriers": {"median_free_path_nm": 19, "median_speed_km_per_s": 2.1, "median_lifetime_ps": 8.0, "percent_of_heat_capacity_that_carries_half_the_heat": 0.64}, "frequency_below_which_heat_is_carried_cm-1": {"50%": 33, "90%": 136}, "percent_of_heat_by_frequency_cm-1": {"0 to 50": 65, "50 to 100": 21, "100 to 150": 4, "150 to 200": 2, "200 to 250": 1, "250 to 300": 2, "300 to 350": 0, "350 to 400": 1, "over 400": 4}, "percent_of_heat_by_branch": {"1": 21, "2": 33, "3": 28, "4": 1, "5": 1, "6": 3, "7 to 30": 13}, "modes_that_carry_the_most_heat": [{"branch": 3, "at": "q = (1/9, 1/9, 1/9)", "equivalent_wavevectors": 8, "frequency_cm-1": 30, "speed_km_per_s": 3.9, "lifetime_ps": 24, "percent_of_heat": 11.8}, {"branch": 2, "at": "q = (2/9, 2/9, 0)", "equivalent_wavevectors": 12, "frequency_cm-1": 28, "speed_km_per_s": 2.3, "lifetime_ps": 43, "percent_of_heat": 8.4}, {"branch": 2, "at": "q = (1/3, 1/9, 1/9)", "equivalent_wavevectors": 24, "frequency_cm-1": 32, "speed_km_per_s": 2.1, "lifetime_ps": 23, "percent_of_heat": 7.1}, {"branch": 2, "at": "q = (2/9, 0, 0)", "equivalent_wavevectors": 6, "frequency_cm-1": 20, "speed_km_per_s": 2.3, "lifetime_ps": 37, "percent_of_heat": 4.5}, {"branch": 1, "at": "q = (2/9, 0, 0)", "equivalent_wavevectors": 6, "frequency_cm-1": 20, "speed_km_per_s": 2.3, "lifetime_ps": 37, "percent_of_heat": 4.5}, {"branch": 3, "at": "q = (1/3, 1/9, 1/9)", "equivalent_wavevectors": 24, "frequency_cm-1": 52, "speed_km_per_s": 3.2, "lifetime_ps": 5.0, "percent_of_heat": 3.6}, {"branch": 3, "at": "q = (2/9, 2/9, 0)", "equivalent_wavevectors": 12, "frequency_cm-1": 46, "speed_km_per_s": 3.4, "lifetime_ps": 7.7, "percent_of_heat": 3.4}, {"branch": 1, "at": "q = (1/3, 1/9, 1/9)", "equivalent_wavevectors": 24, "frequency_cm-1": 30, "speed_km_per_s": 2.1, "lifetime_ps": 9.5, "percent_of_heat": 2.9}], "heat_capacity_weighted_anharmonic_linewidth_percent_of_frequency": 4.6, "cubic_forces_at_classical_thermal_displacements_percent_of_harmonic": 24, "four_phonon_percent_of_heat_carrying_phonons_scattering": 15, "tunnelling_percent_of_conductivity": 12}, "structure": {"cell": {"a": 8.823}, "sites": [["Cs", "8c", 0.25, 0.25, 0.25], ["Na", "4a", 0, 0, 0], ["Sc", "4b", 0.5, 0.5, 0.5], ["F", "24e", 0.2697, 0, 0]], "relaxed_in": "r²SCAN", "starting_structure": "a calculated one from the Materials Project"}, "ground_state": {"method": "r²SCAN", "program": "dft", "energy_above_hull_meV_per_atom": 0, "magnetic_order": "none"}, "notes_on_the_results": {"notes": ["The conductivity would be 19% higher without four-phonon scattering, and unchanged in the relaxation-time approximation.", "Our own correction for the longest sound waves, which phono3py's mesh samples poorly, gives 14% of the conductivity.", "Tunnelling isn't calculated again for the mean values without four-phonon scattering, with one isotope of each element and in grains, but is held at 0.20 W/(m K).", "By the fitted force constants, the lowest optical mode at Γ is 79 cm⁻¹, with 100% of its kinetic energy on Cs; and the lowest mode of the waves that double the cell, at L, is 53 cm⁻¹, moving the atoms mostly across the wavevector, with 75% of its kinetic energy on Cs and 17% on F.", "At 300 K its phonons are strongly damped. Heat then also shifts their frequencies, which is left out, and can change the value by a third or more.", "A separate calculation of its harmonic spectrum, by frozen waves, found no imaginary mode at its own wavevectors."]}, "run_times": {"this_property": ["Drawing of randomly displaced supercells: 1 s on 4 vCPUs (AMD EPYC).", "r²SCAN single point, 46 runs: from 7 s (30 atoms, 4 k-points) to 25 s (40 atoms, 2×2×2 k-mesh) on 4 vCPUs (AMD EPYC), summing to 12 min.", "r²SCAN single point, 10 runs (50 atoms): from 9 s to 14 s (both of those: 12 k-points) on 16 vCPUs (AMD EPYC), summing to 1.8 min.", "r²SCAN DFPT permittivity and Born charges with their ground state (10 atoms, 4×4×4 k-mesh, further k-points of its own for the field's response): 14 s on 4 vCPUs (AMD EPYC).", "phono3py and FourPhonon, phonon Boltzmann transport with three-phonon scattering and randomly sampled four-phonon processes, after a fit of force constants to given forces (10 atoms, 729 three-phonon q-points): 45 s on 16 vCPUs (Intel Xeon).", "Together these used 89 vCPU-minutes."]}}